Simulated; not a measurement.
{"formula": "NaTlNpCl6", "space_group": "P-31c", "property": "orbital make-up of the electronic states", "method": {"name": "r²SCAN+U (U = 1 eV on Np), with Löwdin's projections of the states", "program": "dft", "known_error": "We haven't tested it with a U on an f shell, and without a U another choice of orbitals often changes a share by 10 to 60% of itself, and typically moves a centre by 0.1 eV, or by 0.3 for an early metal's d and 0.7 for a metal's p."}, "notes": ["The DFT code projects the states on free atoms' orbitals, made orthogonal by Löwdin's method, and our own script averages over energy, so counts and shares are approximate.", "A shell's centre is the mean energy of the middle 80% of its filled states, over all its element's atoms, and its marks are the means around their 10% and 90% points. Its count includes its share of the bonds, so a formally empty shell has one too.", "Energies are from the valence-band top, and states are counted down to −12 eV, or −17 for Tl 6s, Tl 6p, Np 6d and Cl 3p. A shell may have gaps between its marks, so its centre is a mean and needn't be a level. Weight in a distant band can pull a mark far out, and the centre too.", "The U lowers the filled states of the shell that it acts on and raises the empty ones, so these figures depend on its size.", "In reality the 5f states of Np are much changed by spin–orbit coupling and by correlation, which are left out, so their figures are only a rough guide.", "The shares of the highest filled and the lowest empty state are means over any states that are degenerate with them. Those within 0.3 eV can differ, since a flatter band nearby can outweigh that state.", "The rest of the states lies in shells that aren't named, such as most elements' outer s, or in no orbital, as between the atoms. Most metals' empty p shells aren't projected on, so their neighbours' counts and shares take in part of that weight.", "The d shell of Np is wide enough to take in part of the neighbours' states, so its weight in the filled states can be too high.", "These states are calculated without spin–orbit coupling, which would split Tl 6p.", "The remaining notes are on the crystal's structure and ground state.", "The ground state's moments on neptunium are the spins alone, without the orbital moments that spin–orbit coupling brings. The real moments on neptunium, and their order, may be quite different, or they may vanish.", "With spin–orbit coupling a gap in r²SCAN+U is usually too narrow, so it needn't be nearer the real one than the gap without.", "r²SCAN+U can choose the wrong magnetic order, or give one to a crystal that really has none."], "caution": "The crystal's structure or ground state is in some doubt; see the notes after the results.", "values": {"filled_shells": {"Tl 6s": {"electrons_per_atom": 2.0, "centre_eV": -2.69, "lower_mark_eV": -3.9, "upper_mark_eV": -0.3}, "Tl 6p": {"electrons_per_atom": 0.6, "centre_eV": null, "lower_mark_eV": null, "upper_mark_eV": -1.3}, "Np 6d": {"electrons_per_atom": 2.1, "centre_eV": null, "lower_mark_eV": null, "upper_mark_eV": -1.8}, "Np 5f": {"electrons_per_atom": 3.8, "centre_eV": -0.91, "lower_mark_eV": -1.8, "upper_mark_eV": -0.2}, "Cl 3p": {"electrons_per_atom": 5.4, "centre_eV": -1.68, "lower_mark_eV": -2.7, "upper_mark_eV": -0.8}}, "shares_within_0.3_eV_of_the_valence_band_top_percent": {"Np 5f": 46, "Cl 3p": 44, "Tl 6s": 8, "the rest": 1}, "shares_within_0.3_eV_of_the_conduction_band_bottom_percent": {"Np 5f": 85, "Cl 3p": 13, "Tl 6p": 1, "the rest": 2}, "shares_of_the_highest_filled_state_percent": {"Cl 3p": 66, "Tl 6s": 29, "Np 5f": 4, "the rest": 1}, "shares_of_the_lowest_empty_state_percent": {"Np 5f": 87, "Cl 3p": 10, "Tl 6p": 1, "the rest": 2}, "other_spins_edge_below_the_valence_band_top_eV": 0.04, "other_spins_edge_above_the_conduction_band_bottom_eV": 0.68, "top_and_bottom_have_opposite_spins": true}, "structure": {"cell": {"a": 7.098, "c": 13.499}, "sites": [["Na", "2c", "1/3", "2/3", 0.25], ["Tl", "2b", 0, 0, 0], ["Np", "2d", "2/3", "1/3", 0.25], ["Cl", "12i", 0.0195, 0.3757, 0.6389]], "relaxed_in": "r²SCAN+U (U = 1 eV on Np)", "starting_structure": "a calculated one from the Alexandria database"}, "ground_state": {"method": "r²SCAN+U", "program": "dft", "energy_above_hull_meV_per_atom": 7, "magnetic_order": "ferromagnetic", "kind_of_order_is_decided_in_this_method": false}, "notes_on_the_results": {"notes": ["Part of Tl 6p lies far down, among the s bands, which pull its lower mark down to −13.8 eV, and can pull its centre too, which comes out at −4.34 eV, so neither is given as a value.", "Part of Np 6d lies far down, among the s bands, which pull its lower mark down to −14.0 eV, and can pull its centre too, which comes out at −4.48 eV, so neither is given as a value.", "The remaining notes are on the crystal's structure and ground state.", "The magnetic order is undecided, since the lowest states are too close to rank with confidence. The spins lie 7.1 Å or more apart and hardly couple, so they would be paramagnetic at all but the lowest temperatures.", "The electrons with a U may settle in several states, and this is the lowest that a search found in this cell."]}, "run_times": {"this_property": ["r²SCAN+U single point with density of states (18 atoms, 48 k-points, 405-point k-mesh for the density of states, spin-polarised): 39 s on 16 vCPUs (AMD EPYC)."]}}